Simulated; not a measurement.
{"formula": "K2TbErTe4", "space_group": "P2/m", "property": "refractive index and optical absorption", "method": {"name": "r²SCAN+rVV10 by independent particles, moved to HSE06's gap, without excitons, local fields, phonons or spin–orbit coupling", "program": "our DFT code", "known_error": "We have no test with 4f electrons held in the core, and in our tests on 54 other crystals with direct gaps over 1.2 eV, it missed the refractive index measured below the gap by 3% on average."}, "notes": ["If p, d or f levels of Te form a band edge, spin–orbit coupling mixes them, which can brighten a weak or forbidden transition, though not one that parity forbids, and can shrink the spread between polarisations. The 4f electrons of Tb and Er are held in the core, so every transition from or to them is missing, and the real crystal can absorb light below these onsets.", "The onsets share the error of HSE06's gap. In our tests on six semiconductors with 4f electrons in the core, HSE06's gap was narrower than the measured one, mostly an edge of absorption, by 0.35 eV on average and by up to 0.6.", "The remaining notes are on the crystal's structure and ground state.", "Tb and Er are calculated as trivalent, with their 4f electrons held in the core, so those moments and levels are left out. Their PAW files are pslibrary's, regenerated with an added f projector that was set by agreement with VASP.", "The gap in r²SCAN+rVV10 is typically 20 to 30% too narrow, by our tests.", "With spin–orbit coupling a gap in r²SCAN+rVV10 is usually too narrow, so it needn't be nearer the real one than the gap without.", "The ground state's values with spin–orbit coupling are our DFT code's without it, plus the changes that VASP finds in r²SCAN, since our DFT code can't add it with our PAW files that hold 4f electrons in the core."], "caution": "Some of these results are doubtful; see the notes after them.", "values": {"refractive_index_at_long_wavelengths": 2.5, "electronic_permittivity": 6.25, "refractive_index_at_589_nm": 2.8, "refractive_index_at_589_nm_by_polarisation": {"perpendicular to the ab plane": 2.58, "along a": 2.9, "along b": 2.9}, "birefringence_at_long_wavelengths": 0.174, "birefringence_at_589_nm": 0.315, "abbe_number": null, "onset_of_direct_absorption_at_1_per_μm_eV": 2.88, "onset_above_band_gap_eV": 0.97, "onset_of_direct_absorption_at_10_per_μm_eV": 2.95, "direct_absorption_at_589_nm_per_μm": 0.022, "efficiency_of_an_ideal_solar_cell_0.5_μm_thick_by_direct_absorption_percent": 4.8}, "structure": {"cell": {"a": 7.7, "b": 4.444, "c": 8.496, "beta": 107.6}, "sites": [["K", "1a", 0, 0, 0], ["K", "1e", 0.5, 0.5, 0], ["Tb", "1f", 0, 0.5, 0.5], ["Er", "1g", 0.5, 0, 0.5], ["Te", "2m", 0.2401, 0, 0.7117], ["Te", "2n", 0.2658, 0.5, 0.2898]], "relaxed_in": "r²SCAN+rVV10", "starting_structure": "a calculated one from the Alexandria database"}, "ground_state": {"method": "r²SCAN+rVV10", "program": "our DFT code", "energy_above_hull_meV_per_atom": 0, "magnetic_order_without_4f_moments": "none"}, "notes_on_the_results": {"notes": ["Every transition is moved up by 0.36 eV, which makes the least direct gap 1.91 eV, as in HSE06. That is also its band gap.", "The transition across r²SCAN+rVV10's least direct gap, at Γ, is weak: its Kane energy 2|p|²/m is 0.01 eV, as a mean over polarisations. That is summed over the 2 transitions within about 0.03 eV of the lowest. The first transition at that point whose mean Kane energy is 1 eV or more lies 1.03 eV higher.", "Direct absorption that is under 1 per μm, but can still matter in a thick piece, begins at the least direct gap of 1.91 eV.", "Some polarisation reaches 1 per μm at 2.87 eV, and at 2.95 eV all of them do, a spread of 0.08 eV. The first polarisation lies along b and the last perpendicular to the ab plane, 90° apart.", "Up to 9 eV, the mean ε₂, smoothed by 0.1 eV, has peaks of 12 at 3.2 eV, 9.5 at 5.4 eV and 9.0 at 6.5 eV.", "Light of 589 nm lies above the direct gap, so the index there is the real part of a complex one, which we haven't tested and which can change fast with the wavelength. The mean index rises by 0.3565 from 656 to 486 nm, for an Abbe number of 5.0, which doesn't count, since the crystal absorbs at or near those wavelengths.", "Sunlight (AM1.5G) offers 16.8 mA/cm² above the band gap of 1.91 eV, of which a film 500 nm thick on a mirror, with no reflection at its front, absorbs 3.3. With only the radiative loss of a perfect absorber with that gap, a film's efficiency would be 4.8%.", "Spin–orbit coupling, which is left out, narrows the least direct gap by an estimated 0.31 eV, and may move the onsets by as much. The absorption at 589 nm could then be much stronger. A solar cell's efficiency could be far from this one.", "The remaining notes are on the crystal's structure and ground state.", "The ground state's band edges weren't searched for again with spin–orbit coupling, so its gap with that may be too wide."]}, "run_times": {"this_property": ["Our DFT code, HSE06 single point with band energies (8 atoms, 45 k-points, bands at 4 k-points): 3.3 min on 16 vCPUs (Intel Xeon).", "Our DFT code, r²SCAN+rVV10 single point with independent-particle optics (8 atoms, 60 k-points, 30-point k-mesh for the optics, 110 bands, k·p interpolation between the k-points): 88 s on 4 vCPUs (Intel Xeon).", "Our DFT code, r²SCAN+rVV10 single point with independent-particle optics (8 atoms, 60 k-points, 1 k-point for the optics, 27 empty bands): 46 s on 4 vCPUs (Intel Xeon).", "Together these used 61 vCPU-minutes."]}}